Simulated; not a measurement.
{"formula": "TiMnCo2Ir2Ga2", "space_group": "P-4m2", "property": "Mössbauer parameters", "of": {"nucleus": "193Ir"}, "method": {"name": "r²SCAN", "program": "dft", "known_error": "These runs use the DFT code's usual PAW data, as the ground state did."}, "notes": ["The hyperfine field rests on the calculated magnetic order, leaves out its orbital and dipolar parts, which can be as large, and isn't given as a value. It has hardly been tested at this nucleus, and may be several times off.", "Spin–orbit coupling is left out, which can move the gradients at and beside Ir. In our tests it moved some heavy elements' by next to nothing, and Bi's in Bi₂Se₃ by over half.", "The gradients are those of the magnetic state, whose order, uneven filling of the orbitals or slight distortion can give a site a gradient or an asymmetry that the structure's symmetry forbids.", "The remaining notes are on the crystal's structure and ground state.", "r²SCAN can give a metal moments that are too large, or that the real one lacks, and can choose the wrong order."], "structure": {"cell": {"a": 4.169, "c": 6.062}, "sites": [["Ti", "1a", 0, 0, 0], ["Mn", "1c", 0.5, 0.5, 0.5], ["Co", "2g", 0, 0.5, 0.2542], ["Ir", "2g", 0, 0.5, 0.7493], ["Ga", "1b", 0.5, 0.5, 0], ["Ga", "1d", 0, 0, 0.5]], "relaxed_in": "r²SCAN", "starting_structure": "a calculated one from the Open Quantum Materials Database"}, "values": {"sites": {"Ir": {"isomer_shift_mm_per_s": 0.51, "quadrupole_splitting_mm_per_s": -1.0, "Vzz_1e21_V_per_m2": -6.14, "asymmetry": 0.61, "Vzz_axis": "at right angles to c", "contact_hyperfine_field_T": null}}}, "ground_state": {"method": "r²SCAN", "program": "dft", "energy_above_hull_meV_per_atom": 0, "magnetic_order": "ferromagnetic"}, "notes_on_the_results": {"notes": ["The parameters are for atoms at rest. Velocities are for the γ ray of 73 keV. The splitting has the sign of eQVzz, for the ground level's tabulated quadrupole moment Q of +751 mb (Stone, IAEA, INDC(NDS)-0833, 2021).", "At Ir the calculation gives a contact hyperfine field of −33.5 T, counted as positive along the crystal's net spin moment.", "By Löwdin's projections in the DFT code, Ir's d orbitals hold 8.11 electrons, and dxy + dx²−y² − (dxz + dyz)/2 − dz² is −0.02, with z along the axis of Vzz. These counts move charge from anions to cations, so they compare only between sites with like neighbours, and to about 0.03 electron. A positive imbalance makes Vzz more positive, but uneven p orbitals, which aren't counted, often outweigh it.", "The isomer shift is against Ir metal, from the density at the nucleus by a straight line that is fitted to the measured shifts of 7 sites. So few sites make the known error itself unsure, and five of them are complex ions, which we calculated in salts of our own choice."]}, "run_times": {"this_property": ["r²SCAN single point with electric field gradients (8 atoms, 3,600 k-points, spin-polarised): 52 s on 16 vCPUs (Intel Xeon).", "r²SCAN single point with electric field gradients on a coarser k-mesh as a check (8 atoms, 1,694 k-points, spin-polarised): 96 s on 4 vCPUs (Intel Xeon).", "r²SCAN single point (8 atoms, 810 k-points, spin-polarised): 98 s on 4 vCPUs (AMD EPYC).", "Together these used 27 vCPU-minutes."]}}